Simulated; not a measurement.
{"formula": "RaMnCl5", "space_group": "Cc", "property": "electric field gradients and quadrupole couplings", "method": {"name": "r²SCAN+U+rVV10 (U = 1.7 eV on Mn)", "program": "dft", "known_error": "In our tests on 74 crystals, none a known magnet or with a U, 83 quadrupole couplings lay typically 10% from the measured ones, but small ones can be far off, and in four salts with nearly degenerate d orbitals Fe's Mössbauer splittings were mostly 1.6 to 3 times too large."}, "notes": ["The gradients are for atoms at rest. Vzz is the tensor's principal value of largest size. A coupling is the size of eQVzz/h, for the isotope's tabulated quadrupole moment Q (Stone, IAEA, INDC(NDS)-0833, 2021). A site's number counts its element's sites in the structure's order.", "We haven't compared a gradient at Ra with measurement, so the known error doesn't cover it.", "The gradients are those of the magnetic state, whose order, uneven filling of the orbitals or slight distortion can give a site a gradient or an asymmetry that the structure's symmetry forbids. Where it makes a site's atoms differ, the largest is given. An NQR line leaves out the hyperfine field of that order, which would split it.", "The values leave out spin–orbit coupling.", "The remaining notes are on the crystal's structure and ground state.", "Nearly all the compounds of Ra from which the hull is built are copies of like elements' compounds, so a missing competing phase is likelier than usual.", "In our tests on five chlorides and bromides, the gap in r²SCAN with a U was up to 1.5 eV too narrow.", "r²SCAN+U+rVV10 can choose the wrong magnetic order, or give one to a crystal that really has none."], "caution": "Some of these results are doubtful; see the notes after them.", "values": {"sites": {"Ra": {"Vzz_1e21_V_per_m2": 8.1, "asymmetry": 0.98}, "Mn": {"Vzz_1e21_V_per_m2": -0.96, "asymmetry": 0.86, "isotope": "55Mn", "quadrupole_coupling_size_MHz": 7.67, "highest_NQR_line_MHz": 2.08}, "Cl1": {"Vzz_1e21_V_per_m2": 13.5, "asymmetry": 0.27, "Vzz_axis": "towards a neighbouring Mn", "isotope": "35Cl", "quadrupole_coupling_size_MHz": 26.7, "highest_NQR_line_MHz": 13.5}, "Cl2": {"Vzz_1e21_V_per_m2": 14.5, "asymmetry": 0.17, "Vzz_axis": "towards a neighbouring Mn", "isotope": "35Cl", "quadrupole_coupling_size_MHz": 28.7, "highest_NQR_line_MHz": 14.4}, "Cl3": {"Vzz_1e21_V_per_m2": 14.5, "asymmetry": 0.24, "Vzz_axis": "towards a neighbouring Mn", "isotope": "35Cl", "quadrupole_coupling_size_MHz": 28.7, "highest_NQR_line_MHz": 14.5}, "Cl4": {"Vzz_1e21_V_per_m2": 13.5, "asymmetry": 0.27, "Vzz_axis": "towards a neighbouring Mn", "isotope": "35Cl", "quadrupole_coupling_size_MHz": 26.8, "highest_NQR_line_MHz": 13.5}, "Cl5": {"Vzz_1e21_V_per_m2": 7.25, "asymmetry": 0.99, "isotope": "35Cl", "quadrupole_coupling_size_MHz": 14.3, "highest_NQR_line_MHz": 8.25}}}, "structure": {"cell": {"a": 10.996, "b": 6.549, "c": 11.222, "beta": 117.66}, "sites": [["Ra", "4a", 0, 0.0226, 0], ["Mn", "4a", -0.0007, 0.4976, 0.2621], ["Cl", "4a", 0.1319, 0.2105, 0.3047], ["Cl", "4a", 0.1883, 0.3008, 0.8541], ["Cl", "4a", 0.3126, 0.1992, 0.639], ["Cl", "4a", 0.3689, 0.2888, 0.1927], ["Cl", "4a", 0.4952, 0.0249, 0.9869]], "relaxed_in": "r²SCAN+U+rVV10 (U = 1.7 eV on Mn)", "starting_structure": "a guess, made by putting other elements into another crystal's structure, with its cell estimated from like compounds, by learned potentials and a fit to DFT's volumes"}, "ground_state": {"method": "r²SCAN+U+rVV10", "program": "dft", "energy_above_hull_meV_per_atom": 0, "magnetic_order": "antiferromagnetic"}, "notes_on_the_results": {"notes": ["By Löwdin's projections, Cl2's p orbital along the axis of Vzz holds 1.66 electrons, and the two across it 1.89 each on average; Cl3's p orbital along the axis of Vzz holds 1.66 electrons, and the two across it 1.89 each on average; Cl4's p orbital along the axis of Vzz holds 1.68 electrons, and the two across it 1.88 each on average. These counts move charge from anions to cations, so they compare only between sites with like neighbours, and to about 0.03 electron. In our tests such counts followed large changes of a gradient, but not always those of about 10%.", "Where the asymmetry is near 1, Vzz's sign and axis say little.", "The remaining notes are on the crystal's structure and ground state.", "The electrons with a U may settle in several states, and this is the lowest that a search found in this cell."]}, "run_times": {"this_property": ["r²SCAN+U+rVV10 single point with electric field gradients (28 atoms, 60 k-points, spin-polarised): 2.1 min on 16 vCPUs (Intel Xeon).", "r²SCAN+U+rVV10 single point (28 atoms, 60 k-points, spin-polarised): 2.2 min on 16 vCPUs (Intel Xeon).", "Together these used 69 vCPU-minutes."]}}